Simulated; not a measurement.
{"formula": "ZrSnSb", "space_group": "P4/nmm", "property": "Bader charges", "method": {"name": "r²SCAN, with Bader's analysis of the density", "program": "our DFT code", "known_error": "In our tests on over 100 crystals, our DFT code's and VASP's mean charges of an element differed by 0.01 e in the median, and by about 0.3 e at most, in perchlorates, where our DFT code's match a calculation with all the electrons."}, "notes": ["A Bader charge is not an oxidation state: in a salt it's usually smaller, and in an alloy it also counts how the atoms share the space.", "Our own script averages the atoms' charges, and gives any maximum of the density on a bond between two like atoms of a non-metal or metalloid to those atoms.", "Electrons between the atoms, as in an electride, count as an atom's unless the density has a maximum there.", "The values leave out spin–orbit coupling."], "structure": {"origin_choice": 2, "cell": {"a": 4.032, "c": 8.854}, "sites": [["Zr", "2c", 0.25, 0.25, 0.2669], ["Sn", "2a", 0.75, 0.25, 0], ["Sb", "2c", 0.25, 0.25, 0.6165]], "relaxed_in": "r²SCAN", "starting_structure": "a calculated one from the Alexandria database"}, "values": {"mean_charges_e": {"Zr": 1.43, "Sn": -0.5, "Sb": -0.93}, "mean_basin_volumes_Å3": {"Zr": 16.1, "Sn": 25.0, "Sb": 30.9}}, "ground_state": {"method": "r²SCAN", "program": "our DFT code", "energy_above_hull_meV_per_atom": 2, "magnetic_order": "none"}, "run_times": {"this_property": ["Our DFT code, r²SCAN single point with Bader charges (6 atoms, 576 k-points): 15 s on 4 vCPUs (AMD EPYC)."]}}